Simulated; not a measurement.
{"formula": "Sr2CaMg5", "space_group": "I4/mmm", "property": "electric field gradients and quadrupole couplings", "method": {"name": "r²SCAN", "program": "dft", "known_error": "In our tests on 74 crystals, 83 quadrupole couplings of various elements lay typically 10% from the measured ones, and within 25% four times in five, though small ones can be far off."}, "notes": ["The gradients are for atoms at rest. Vzz is the tensor's principal value of largest size. A coupling is the size of eQVzz/h, for the isotope's tabulated quadrupole moment Q (Stone, IAEA, INDC(NDS)-0833, 2021). A site's number counts its element's sites in the structure's order."], "caution": "Some of these results are doubtful; see the notes after them.", "values": {"sites": {"Sr": {"Vzz_1e21_V_per_m2": -2.52, "asymmetry": 0.0, "isotope": "87Sr", "quadrupole_coupling_size_MHz": 18.6, "highest_NQR_line_MHz": 3.1}, "Ca": {"Vzz_1e21_V_per_m2": -0.2, "asymmetry": 0.0, "isotope": "43Ca", "quadrupole_coupling_size_MHz": 0.202, "highest_NQR_line_MHz": 0.043}, "Mg1": {"Vzz_1e21_V_per_m2": 0.47, "asymmetry": 0.0, "Vzz_axis": "along c", "isotope": "25Mg", "quadrupole_coupling_size_MHz": 2.27, "highest_NQR_line_MHz": 0.682}, "Mg2": {"Vzz_1e21_V_per_m2": -0.33, "asymmetry": 0.85, "Vzz_axis": "along c (towards a neighbouring Mg)", "isotope": "25Mg", "quadrupole_coupling_size_MHz": 1.6, "highest_NQR_line_MHz": 0.433}}}, "structure": {"cell": {"a": 5.522, "c": 16.524}, "sites": [["Sr", "4e", 0, 0, 0.2567], ["Ca", "2a", 0, 0, 0], ["Mg", "2b", 0, 0, 0.5], ["Mg", "8g", 0, 0.5, 0.107]], "relaxed_in": "r²SCAN", "starting_structure": "a calculated one from the Alexandria database"}, "ground_state": {"method": "r²SCAN", "program": "dft", "energy_above_hull_meV_per_atom": 90, "magnetic_order": "none"}, "notes_on_the_results": {"notes": ["At Sr and Ca, a coarser mesh of k-points may change the gradient by up to a quarter, or by 0.04 × 10²¹ V/m² where it is small.", "Where the asymmetry is near 1, Vzz's sign and axis say little."]}, "run_times": {"this_property": ["r²SCAN single point with electric field gradients (8 atoms, 1,728 k-points): 15 s on 16 vCPUs (AMD EPYC).", "r²SCAN single point with electric field gradients (8 atoms, 800 k-points): 20 s on 4 vCPUs (Intel Xeon).", "Together these used 5.3 vCPU-minutes."]}}